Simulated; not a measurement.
{"formula": "Bi2Te3", "space_group": "R-3m", "property": "a dopant's or impurity's charge states, levels and formation energy", "of": {"defect": "Ge on Te's site", "site": ["Te", "6c", 0, 0, 0.2137]}, "series": ["Guests on Te's site in Bi2Te3 (R-3m)", "Ge on Te's site in different crystals"], "results": {"r²SCAN+rVV10": {"method": {"name": "r²SCAN+rVV10 supercell at one k-point, searched from several starting structures in PBEsol, corrected for its size, and set against HSE06's band edges, with the energies of the states that are stable or nearly so from a larger supercell of 95 atoms at four k-points", "program": "VASP 6.6.1 for the supercells and the alignment of the band edges, and our DFT code for the host's permittivities, gap in HSE06 and competing phases, with our own scripts for the search, the relaxations and the size correction", "known_error": "As it's run here, against 16 measured levels of s and p elements on a site (12 in Si or Ge), this method was 0.09 eV off on average, or 7% of the gap (34% at worst), where guessing mid-gap is 31% off. That passed our mark. It gave no value for 2 more. For impurities of all sorts it missed our pass mark in Ge, since it lacked over a fifth of the levels and it often mistook the change from one guest to another: 29 levels were 24% of the gap off on average, and mostly too high. The tests of the method as it's run here weren't blind: the calculation, and our rules for which values count, were refined after results on those cases had been seen, though nothing was fitted to them. Formation energies were checked only for 8 interstitial 3d metals in Si, and were 0.43 eV (16%) from measured ones on average, and mostly too low.", "formation_energies": "They are VASP's, all raised by 0.02 eV, which is our DFT code's difference from it on single points at a charge of −2, each with its own elements. That is because VASP's PAW files here are lighter."}, "values": {"host_band_gap_in_HSE06_eV": 0.84, "stable_charges": [4, -2], "further_charges_may_be_stable": true, "transition_levels": [{"charges": "+4/-2", "above_valence_band_eV": 0.28, "below_conduction_band_eV": 0.57}], "formation_energy_with_fermi_level_at_valence_band_top_eV": {"+4": 0.62, "+3": 0.99, "+2": 1.21, "+1": 1.93, "0": 1.79, "-1": 2.09, "-2": 2.28}, "formation_energy_with_fermi_level_in_mid_gap_eV": 1.44, "growth_for_these_energies": {"favours_the_defect": "most", "chemical_potentials_from_elements_at_0_K_eV": {"Ge": 0.0, "Te": -0.45}, "in_equilibrium_with": ["elemental Ge", "solid Bi₈Te₇ from the Materials Project"]}, "capture_of_a_carrier": {"check_of_the_relaxation_energy": {"method": "r²SCAN+rVV10 in VASP, on its own structures, corrected for each cell's size", "in_the_first_supercell_at_one_k_point_eV": 0.12, "in_95_atoms_with_four_k_points_eV": 0.27}, "doubt": "In r²SCAN+rVV10 a larger supercell with four k-points makes the relaxation energy 125% higher. Neither cell's value is known to be right. This capture's own is the first cell's, so it and the distance, Huang–Rhys factor, barrier and emission that go with it can't be trusted. The zero-phonon line doesn't depend on it.", "charge_before": 4, "captures": "electron", "zero_phonon_line_eV": 0.47, "relaxation_energy_eV": 0.12, "mean_phonon_energy_meV": 11, "huang_rhys_factor": null, "classical_barrier_to_nonradiative_capture_eV": null, "emission_peak_if_radiative_eV": null, "emission_width_at_300_K_eV": null}}, "bader_charges": {"method": "Bader's partition of r²SCAN+rVV10's density in our DFT code, on VASP's structures and spins, in units of e. They are usually much smaller than formal charges.", "by_the_cell's_charge": {"+4": {"guest": 0.39, "atom_that_it_replaces": -0.42, "nearest_neighbours": [{"element": "Te", "count": 3, "mean_charge": -0.38, "in_the_perfect_crystal": -0.42}]}, "−2": {"guest": -0.15, "atom_that_it_replaces": -0.42, "nearest_neighbours": [{"element": "Bi", "count": 3, "mean_charge": 0.46, "in_the_perfect_crystal": 0.74}, {"element": "Te", "count": 1, "mean_charge": -0.46, "in_the_perfect_crystal": -0.42}]}}}, "second_code": {"method": "Our DFT code repeated the stable states in r²SCAN+rVV10 as single points on VASP's structures and spins, with its own PAW files and its own energies of the elements. It then searched each for a lower electronic state, with the spin free and the atoms held. The structures, the band edges, any change in a larger supercell and any hydrogen-like estimate are taken from the first calculation, so those aren't checked.", "levels_above_valence_band": {"(+4/−2)": {"VASP_eV": 0.28, "difference_as_percent_of_the_gap": 1.3}}, "formation_energy_from_the_elements_in_mid_gap": {"VASP_eV": 1.87, "dft_eV": 1.88, "difference_as_percent": 0.9}, "search_by_charge": {"+4": "It found no state more than 0.05 eV lower.", "−2": "It found no state more than 0.05 eV lower."}}}, "HSE06": {"method": {"name": "HSE06 supercell at one k-point, with the atoms relaxed from where r²SCAN+rVV10 left them after a search in PBEsol, and corrected for its size, with r²SCAN+rVV10's changes of energy in a larger supercell of 95 atoms at four k-points", "program": "Our DFT code, after the semilocal runs in VASP 6.6.1, with our own scripts for the search, the relaxations and the size correction", "known_error": "As it's run here, against 18 measured levels of s and p elements on a site (13 in Si or Ge), this method was 0.08 eV off on average, or 9% of the gap (36% at worst), and mostly too high, where guessing mid-gap is 32% off. That passed our mark. For impurities of all sorts it missed our pass mark in Ge, since it lacked over a fifth of the levels and it often mistook the change from one guest to another: 30 levels were 24% of the gap off on average, and mostly too high. The tests of the method as it's run here weren't blind: the calculation, and our rules for which values count, were refined after results on those cases had been seen, though nothing was fitted to them."}, "values": {"host_band_gap_eV": 0.86, "stable_charges": [4, -2], "further_charges_may_be_stable": true, "transition_levels": [{"charges": "+4/-2", "above_valence_band_eV": 0.35, "below_conduction_band_eV": 0.51}]}}, "DD-RSH-CAM": {"method": {"name": "DD-RSH-CAM supercell at one k-point, with the atoms relaxed from where r²SCAN+rVV10 left them after a search in PBEsol, and corrected for its size, with r²SCAN+rVV10's changes of energy in a larger supercell of 95 atoms at four k-points", "program": "Our DFT code, after the semilocal runs in VASP 6.6.1, with our own scripts for the search, the relaxations and the size correction", "known_error": "As it's run here, against 16 measured levels of s and p elements on a site (13 in Si or Ge), this method was 0.10 eV off on average, or 10% of the gap (42% at worst), and mostly too high, where guessing mid-gap is 31% off. That passed our mark. It gave no value for 2 more. For impurities of all sorts it missed our pass mark in Ge, since it lacked over a fifth of the levels and it often mistook the change from one guest to another: 30 levels were 23% of the gap off on average, and mostly too high. The tests of the method as it's run here weren't blind: the calculation, and our rules for which values count, were refined after results on those cases had been seen, though nothing was fitted to them."}, "values": {"host_band_gap_eV": 0.7, "stable_charges": [4, -1, -2], "further_charges_may_be_stable": true, "transition_levels": [{"charges": "+4/-1", "below_conduction_band_eV": 0.51, "doubt": "One of its states may have a widely spread carrier, so it is less sure"}, {"charges": "-1/-2", "below_conduction_band_eV": 0.46, "doubt": "Its hole may be widely spread, which in so small a cell makes it too deep"}]}}}, "formation_energy_from_the_elements_in_mid_gap": {"about": "The guest comes from its element at 0 K, and any atom that it replaces returns to its own, so no compound limits their chemical potentials. The Fermi level is in the middle of HSE06's gap, and each method has its own lowest charge there. The elements have r²SCAN's structures and magnetic orders in each method, but for weak moments and moves worth under 0.05 eV, and any change that r²SCAN found in a larger supercell is added in each. Unless it's noted otherwise, the r²SCAN and rev-vdW-DF2 values are VASP's, shifted by our DFT code's difference from it on single points in r²SCAN. The HSE06 value comes from the same code and supercells as its levels, with no dispersion forces. The rev-vdW-DF2 value comes from single points in VASP on r²SCAN's structures and spins, at each charge within 0.5 eV of the lowest in r²SCAN. HSE06's and rev-vdW-DF2's formation energies haven't been checked against measurements.", "r²SCAN+rVV10": {"program": "VASP, shifted towards our DFT code", "charge": -2, "energy_eV": 1.88}, "HSE06": {"program": "our DFT code", "charge": -2, "energy_eV": 1.83, "by_charge_with_fermi_level_at_valence_band_top_eV": {"+4": 0.59, "−2": 2.69}}, "rev-vdW-DF2": {"program": "VASP, shifted towards our DFT code", "charge": -2, "energy_eV": 1.52}, "agreement": {"on_the_sign": "they agree", "spread_eV": 0.36, "spread_as_percent_of_the_mean_size": 21}}, "explaining_quantities": {"about": "These are for the first supercell, and the charges that came out stable, except those whose energy is only an estimate. Each functional relaxes from the last one's structure, and stops once it's predicted to gain under 8 meV more (16 in r²SCAN, after its first step), so distances may be a few hundredths of an Å off its own minimum, or still the last one's. One k-point can split bonds that should be equal, by as much as 6% for a soft centre in a narrow gap, and so a splitting of that size doesn't show a real distortion. A guest's move off its site may be false too. Orbitals are Kohn–Sham ones at the supercell's one k-point, which misses the band edges, and count from that functional's own valence-band top with no correction for the cell's charge, so they aren't transition levels. The nearest atoms needn't all be bonded.", "host_band_edges_on_r²SCAN+rVV10's_structure_with_the_mean_potentials_aligned": {"r²SCAN+rVV10": {"valence_band_top_eV": 0.0, "conduction_band_bottom_eV": 0.66}, "HSE06": {"conduction_band_bottom_eV": 0.66}}, "host_static_permittivity_in_r²SCAN_principal_values": [23.5, 102.9, 102.9], "r²SCAN+rVV10": {"moments_and_shares": "within VASP's atomic spheres", "nearest_atoms_of_the_replaced_atom_Å": {"Bi": [3.05, 3.08, 3.11], "Te": [3.75, 3.81]}, "by_charge": {"+4": {"nearest_atoms_Å": {"Te": [2.7, 2.74, 2.79], "Bi": [3.38, 3.52]}, "guest_off_its_site_Å": 2.1, "largest_move_of_a_host_atom_Å": 0.31, "the_cell's_moment_μB": 0, "highest_filled_orbital": {"eV": -0.35, "percent_on_the_guest": 0}, "lowest_empty_orbital": {"eV": 0.58, "percent_on_the_guest": 8}}, "-2": {"no_atom_moved_in_this_functional": true, "nearest_atoms_Å": {"Bi": [2.87, 2.91, 2.93], "Te": [3.46, 3.59]}, "guest_off_its_site_Å": 0.26, "largest_move_of_a_host_atom_Å": 0.36, "the_cell's_moment_μB": 0, "highest_filled_orbital": {"eV": 0.01}, "lowest_empty_orbital": {"eV": 1.16, "percent_on_the_guest": 0}}}}, "HSE06": {"moments_and_shares": "Hirshfeld's and Voronoi's, in our DFT code", "nearest_atoms_of_the_replaced_atom_Å": {"Bi": [3.05, 3.07, 3.09]}, "by_charge": {"+4": {"nearest_atoms_Å": {"Te": [2.69, 2.73, 2.77]}, "guest_off_its_site_Å": 2.14, "largest_move_of_a_host_atom_Å": 0.33, "the_cell's_moment_μB": 0, "highest_filled_orbital": {"eV": -0.33, "percent_on_the_guest": 1}, "lowest_empty_orbital": {"eV": 0.96, "percent_on_the_guest": 8}}, "-2": {"nearest_atoms_Å": {"Bi": [2.87, 2.9, 2.91], "Te": [3.53]}, "guest_off_its_site_Å": 0.26, "largest_move_of_a_host_atom_Å": 0.35, "the_cell's_moment_μB": 0, "highest_filled_orbital": {"eV": 0.03, "percent_on_the_guest": 17}, "lowest_empty_orbital": {"eV": 1.45, "percent_on_the_guest": 1}}}}, "DD-RSH-CAM": {"moments_and_shares": "Hirshfeld's and Voronoi's, in our DFT code", "nearest_atoms_of_the_replaced_atom_Å": {"Bi": [3.05, 3.08, 3.11], "Te": [3.75, 3.81]}, "by_charge": {"+4": {"nearest_atoms_Å": {"Te": [2.7, 2.74, 2.79], "Bi": [3.39, 3.52]}, "guest_off_its_site_Å": 2.11, "largest_move_of_a_host_atom_Å": 0.35, "the_cell's_moment_μB": 0, "highest_filled_orbital": {"eV": -0.36, "percent_on_the_guest": 1}, "lowest_empty_orbital": {"eV": 0.73, "percent_on_the_guest": 8}}, "-1": {"nearest_atoms_Å": {"Bi": [2.89, 2.92, 2.93], "Te": [3.56, 3.66]}, "guest_off_its_site_Å": 0.16, "the_cell's_moment_μB": 1, "highest_filled_orbital": {"eV": -0.1}, "lowest_empty_orbital": {"eV": 0.28, "percent_on_the_guest": 20}}, "-2": {"no_atom_moved_in_this_functional": true, "nearest_atoms_Å": {"Bi": [2.87, 2.91, 2.93], "Te": [3.46, 3.59]}, "guest_off_its_site_Å": 0.26, "largest_move_of_a_host_atom_Å": 0.36, "the_cell's_moment_μB": 0, "highest_filled_orbital": {"eV": -0.01, "percent_on_the_guest": 17}, "lowest_empty_orbital": {"eV": 1.26, "percent_on_the_guest": 1}}}}}, "structure": {"host": {"relaxed_in": "r²SCAN+rVV10", "relaxed_by": "our DFT code", "cell": {"a": 4.395, "c": 31.38}, "sites": [["Bi", "6c", 0, 0, 0.3984], ["Te", "3a", 0, 0, 0], ["Te", "6c", 0, 0, 0.2137]], "starting_structure": "a measured one from the Crystallography Open Database"}, "defect_in_r²SCAN+rVV10": {"supercell_vectors_Å": [[-10.987, 3.806, 0.0], [-2.197, 6.344, -10.46], [-2.197, -8.881, -10.46]], "the_16_nearest_atoms_from_the_guest_by_charge_Å": {"+4": [["Te", 0.38, 0.15, -2.67], ["Te", 0.48, 2.67, 0.41], ["Te", 2.55, -1.03, 0.49], ["Bi", -1.72, 1.68, 2.38], ["Bi", 0.54, -2.49, 2.43], ["Bi", 2.71, 1.45, 2.29], ["Te", 0.43, 0.19, 4.31], ["Te", -4.05, 0.15, -2.36], ["Te", -1.89, -3.66, -2.32], ["Te", -3.94, 2.73, 0.53], ["Bi", -1.96, 1.56, -4.13], ["Te", 0.37, -4.81, 0.45], ["Bi", 0.29, -2.59, -4.14], ["Te", -1.81, 3.95, -2.33], ["Te", 2.53, -3.68, -2.38], ["Bi", 2.83, 1.52, -4.07]], "-2": [["Bi", -0.07, 2.25, 1.79], ["Bi", 2.0, -1.15, 1.78], ["Bi", -2.02, -1.15, 1.78], ["Te", 2.08, 1.17, -2.51], ["Te", -2.22, 1.18, -2.56], ["Te", 0.0, -2.58, -2.58], ["Te", -2.15, -3.77, 0.22], ["Te", 2.21, -3.77, 0.24], ["Te", -4.37, 0.06, 0.23], ["Te", 2.17, 3.8, 0.28], ["Te", 4.38, 0.05, 0.25], ["Te", -2.22, 3.8, 0.26], ["Te", 2.17, 1.26, 4.08], ["Te", -0.01, -2.56, 4.06], ["Te", -2.27, 1.21, 4.1], ["Bi", -0.05, 2.47, -4.32]]}}}, "notes": {"on all the methods": ["Charges from +4 to −2 were calculated, in a supercell of 50 atoms whose images lie 11.6 Å apart. There, at one mean-value k-point, away from Γ, VASP relaxed 148 defect structures with PBEsol, and then, with r²SCAN+rVV10, the best at each charge that the defect held. A relaxation stops, often at its first step in the second functional, once it is predicted to gain under 4 meV more in the first or 8 meV in the second (16 after its first step), and that gain is counted. One that runs out of steps may have up to 50 meV left. The size correction (after Kumagai and Oba) uses a static permittivity of 23 to 103 by axis. Of the structures in PBEsol, 76 began from random distortions on the reported site, at charges of +4, +3, +2, +1, 0, −1 and −2, and six of these came to no usable end. Where PBEsol left other forms near the best there, the lowest few were relaxed in r²SCAN+rVV10 too. Last, 16 in PBEsol began from the best structure of a nearby charge. That stage found no clearly lower state that is counted. Since the first supercell's size can decide between close structures, three more of them, at a charge of 0, were relaxed in r²SCAN+rVV10 in a larger one too. No clearly lower state came of that. Each of two sites of Te had its own search through the charges. The numbers here are for the site Te2, on which the defect costs least in r²SCAN+rVV10, to within 0.05 eV, at a charge of 0.", "The levels on the other site are only for information, and are from r²SCAN+rVV10's energies in the first supercell, counted from HSE06's valence-band top. On Te1 it costs 0.03 eV more in mid-gap, and has (0/−1) shallow, under 0.01 eV from the valence-band top by a hydrogen-like model; (−1/−2) shallow, under 0.01 eV from the valence-band top by a hydrogen-like model.", "No charge more positive than +4 was calculated, though it may reach one, so a level may be missing, and the formation energy too high.", "At a charge of +4 it has moved so far that it is really an interstitial beside a vacancy.", "Only the nearest neighbours are listed, so longer bonds may be left out.", "An element's sites are numbered in the order in which the structure lists them.", "Every value leaves out spin–orbit coupling, which in r²SCAN+rVV10 narrows the host's gap by 0.60 eV (88%).", "The host was relaxed with its symmetry kept. On a coarser k-mesh that both codes took, VASP's gap with the supercell's PAW files differs from our DFT code's in HSE06 by −0.060 eV (−7.1%), and in DD-RSH-CAM by −0.023 eV (−3.4%). The conduction-band bottom is set by our DFT code's gap, so depths below it from VASP's cells would change by as much against VASP's own.", "DD-RSH-CAM's share of exact exchange comes from the electronic permittivity in r²SCAN, and wasn't made self-consistent. Fitted to the screening in the random-phase approximation on r²SCAN's bands, its inverse range is 1.16 Å⁻¹.", "Spin–orbit coupling closes the host's gap in r²SCAN, or nearly does, and may invert its bands, so that gap's change may understate how far the edges move.", "The search can still miss a lower structure. In 91 settled defects of a random sample, twelve further random starting structures at each charge that they held lowered the least energy at some Fermi level by over 0.1 eV in 11, in r²SCAN's first supercell. The median of those falls was 0.4 eV (17% of the gap), and the largest 1.9 eV. Counting unstable charges too, 27 of 424 states fell by over 0.1 eV. This record's values include no such further random structures.", "To scale any error here, 0.1 eV is 12% of this crystal's gap in HSE06. The tests and other runs of ours that the methods' notes cite mostly used earlier builds of the programs."], "on r²SCAN+rVV10": ["Aligned by the mean electrostatic potential, HSE06's valence-band top lies 0.18 eV below r²SCAN+rVV10's, and its conduction-band bottom level with r²SCAN+rVV10's, whose gap is 0.66 eV with the supercell's settings. Unless it is said below, a deep level stays put while those edges move, so its depth changes by that edge's shift.", "With r²SCAN+rVV10, VASP also relaxed the states that are stable or nearly so in a larger supercell, of 95 atoms whose images lie 15.2 Å apart, and corrected them likewise. That changed their energies by +0.08 eV at +4, −0.10 eV at +3, +0.09 eV at +2, +0.27 eV at +1, +0.31 eV at 0, −0.02 eV at −1 and +0.05 eV at −2. In that cell they and the perfect crystal were last relaxed with four k-points in place of one, which by itself changed their energies by up to 0.16 eV, except that a state with a trapped or a widely spread carrier kept one, and takes that change from a state without it. The results include those changes, while the structures and the relaxation that follows a capture are the first cell's. Any other charge takes the change of the nearest one that was repeated. Counting from the valence-band top, the first cell alone gave (+4/0) at 0.24 eV; (0/−2) at 0.37 eV.", "The level (+4/−2) takes more than one electron at once (negative U), and there the charge +3 lies 0.09 eV higher, +2 lies 0.04 eV higher, +1 lies 0.48 eV higher, 0 lies 0.07 eV higher and −1 lies 0.08 eV higher.", "At a charge of −2, it has 3 Bi at 2.87 to 2.93 Å and 1 Te at 3.46 Å, where Te had 3 Bi at 3.06 Å, and lies 0.3 Å off the site. At a charge of +4, it has 3 Te at 2.70 to 2.79 Å, where Te had 3 Bi at 3.06 Å (of which 3 Bi are now 3.38 to 5.43 Å away), and lies 2.1 Å off the site.", "At a charge of +2 it or the atoms near it can rearrange, but the best such structure that was found misses being stable by 0.04 eV where it comes nearest: it has 3 Te at 2.75 to 3.03 Å, where Te had 3 Bi at 3.06 Å (of which 3 Bi are now 3.42 to 4.25 Å away), and lies 1.3 Å off the site.", "At a charge of +4 the defect can capture an electron from the conduction-band bottom, which frees 0.47 eV. The atoms then move, by 4.2 amu^½ Å in mass-weighted distance, and give 0.12 eV to phonons. By the forces that set off that motion, the phonons' mean energy is 11 meV. Any error in HSE06's gap passes into these energies. This capture is at the level (+4/+3), 0.37 eV above the valence-band top and 0.47 eV below the conduction-band bottom. That isn't among the levels above, since the state at a charge of +3 misses being stable by 0.09 eV where it comes nearest. In that state, with one unpaired electron and 50% of the atoms' spin on three Bi, one Ge and one Te, it has 3 Te at 2.75 to 2.78 Å and 1 Bi at 3.36 Å, where Te had 3 Bi at 3.06 Å (of which 2 Bi are now 3.36 to 5.25 Å away), and lies 2.1 Å off the site. In our tests of an earlier version of this method in GaN, emission peaks were 0.15 to 0.9 eV too low, or 4 to 26% of its gap. In r²SCAN+rVV10 a larger supercell with four k-points makes the relaxation energy 125% higher. Neither cell's value is known to be right. This capture's own is the first cell's, so it and the distance, Huang–Rhys factor, barrier and emission that go with it can't be trusted. The zero-phonon line doesn't depend on it.", "That near the valence-band top, and at so high a charge, (+4/−2) may not lie in the gap at all, given the error of the correction for the cell's size.", "The chemical potentials rest on energies at 0 K in r²SCAN+rVV10, by our DFT code, of the elements, the host and any competing phases, each relaxed within its symmetry and searched for lower magnetic states in small cells. Those phases were picked from lists of known and predicted crystals by earlier calculations and learned potentials' estimates, so one may have been missed. Unmeasured cells that seem to be only the host with a little of the guest weren't counted.", "The potentials depend on a compound of which our lists have no measured structure. If it isn't really so stable, the defect would usually cost less."], "on HSE06": ["Our DFT code then relaxed the perfect cell and seven of the defect's structures in HSE06, on the same lattice but without dispersion forces. The perfect cell's atoms moved by up to 0.03 Å, which gained 0.03 eV, and the defect's structures were given the same moves beforehand. The valence-band top and the gap of 0.86 eV are HSE06's by our DFT code for the crystal's own cell, whose atoms were relaxed likewise, but on a k-mesh and with its symmetry kept. That widened the gap by 0.02 eV.", "At each structure's end our DFT code searched for a lower electronic state, with the net spin free. The atoms were held in that search, so it can miss a state that is lower only once they have moved. For the states that count it found none more than 0.03 eV lower.", "With r²SCAN+rVV10, VASP also relaxed the states that are stable or nearly so in a larger supercell, of 95 atoms whose images lie 15.2 Å apart, and corrected them likewise. That changed their energies by +0.08 eV at +4, −0.10 eV at +3, +0.09 eV at +2, +0.27 eV at +1, +0.31 eV at 0, −0.02 eV at −1 and +0.05 eV at −2. In that cell they and the perfect crystal were last relaxed with four k-points in place of one, which by itself changed their energies by up to 0.16 eV, except that a state with a trapped or a widely spread carrier kept one, and takes that change from a state without it. HSE06 wasn't run in that cell, and its energies at those charges are given the same changes. Any other charge takes the change of the nearest one that was repeated.", "As the Fermi level rises through the gap, the defect's charge goes from +4 to −2. (+4/−2) lies 0.35 eV above the valence-band top and 0.51 eV below the conduction-band bottom. It takes more than one electron at once (negative U), and there the charge +3 lies 0.13 eV higher, +2 lies 0.12 eV higher, +1 lies 0.41 eV higher, 0 lies 0.07 eV higher and −1 lies 0.01 eV higher.", "Counting from the valence-band top, the study from r²SCAN+rVV10's energies, in HSE06's gap of 0.84 eV on r²SCAN's structure, has (+4/−2) at 0.28 eV.", "At a charge of −2, it has 3 Bi at 2.87 to 2.91 Å, where Te had 3 Bi at 3.05 Å, and lies 0.3 Å off the site. At a charge of +4, it has 3 Te at 2.69 to 2.77 Å, where Te had 3 Bi at 3.05 Å (of which 3 Bi are now 3.42 to 5.47 Å away), and lies 2.1 Å off the site.", "At a charge of 0 it can rearrange, but the best such structure that was found misses being stable by 0.07 eV where it comes nearest: it has 1 Te at 2.79 Å and 2 Bi at 2.93 to 3.07 Å, where Te had 3 Bi at 3.05 Å (of which 1 Bi is now 4.02 Å away), and lies 0.8 Å off the site.", "The defect's own relaxation in HSE06 gained 0.05 eV at +4, 0.04 eV at +3, 0.03 eV at +2, 0.03 eV at +1, 0.03 eV at 0, 0.01 eV at −1 and 0.01 eV at −2.", "The following capture's numbers are only for information, and aren't settled, since one of its two states isn't counted as stable. At a charge of +3 the defect can capture a hole from the valence-band top, which frees 0.48 eV. The atoms then move, by 4.3 amu^½ Å in mass-weighted distance, and give 0.19 eV to phonons, so the emission peaks at 0.29 eV. Of that relaxation, 0.06 eV is the correction for the cell's size, mostly for the ions' polarisation beyond it. The motion and its forces are only those within the cell. By the forces that set off that motion, the phonons' mean energy is 12 meV, and so the Huang–Rhys factor is 16. That makes the band 0.11 eV wide at half its height in the cold, and 0.24 eV at 300 K. The two states' parabolas cross 0.11 eV up, which is the classical barrier to capture without light. Any error in HSE06's gap passes into these energies. This capture is at the level (+4/+3), 0.48 eV above the valence-band top and 0.38 eV below the conduction-band bottom. That isn't among the levels above, since the state at a charge of +3 misses being stable by 0.13 eV where it comes nearest. In that state, with one unpaired electron and 48% of the atoms' spin on three Bi, one Ge and one Te, it has 3 Te at 2.75 Å, where Te had 3 Bi at 3.05 Å (of which 3 Bi are now 3.37 to 5.29 Å away), and lies 2.1 Å off the site."], "on DD-RSH-CAM": ["Our DFT code then relaxed the perfect cell and seven of the defect's structures in DD-RSH-CAM, on the same lattice but without dispersion forces. The perfect cell's atoms hardly moved. The valence-band top and the gap of 0.70 eV are DD-RSH-CAM's by our DFT code for the crystal's own cell, whose atoms were relaxed likewise, but on a k-mesh and with its symmetry kept. That hardly changed the gap. DD-RSH-CAM's share of exact exchange falls from 100% at short range to 4% at long range, which is the inverse of the crystal's electronic permittivity, and is half way between at 0.4 Å.", "A carrier is widely spread in the hybrid. In so small a cell such a hole's exchange with itself and the size correction tend to make its level too deep, and it may really be shallow.", "At each structure's end our DFT code searched for a lower electronic state, with the net spin free. The atoms were held in that search, so it can miss a state that is lower only once they have moved. For the states that count it found none more than 0.03 eV lower.", "With r²SCAN+rVV10, VASP also relaxed the states that are stable or nearly so in a larger supercell, of 95 atoms whose images lie 15.2 Å apart, and corrected them likewise. That changed their energies by +0.08 eV at +4, −0.10 eV at +3, +0.09 eV at +2, +0.27 eV at +1, +0.31 eV at 0, −0.02 eV at −1 and +0.05 eV at −2. In that cell they and the perfect crystal were last relaxed with four k-points in place of one, which by itself changed their energies by up to 0.16 eV, except that a state with a trapped or a widely spread carrier kept one, and takes that change from a state without it. DD-RSH-CAM wasn't run in that cell, and its energies at those charges are given the same changes. Any other charge takes the change of the nearest one that was repeated.", "As the Fermi level rises through the gap, the defect's charge goes from +4 to −1, then −2. (+4/−1) lies 0.19 eV above the valence-band top and 0.51 eV below the conduction-band bottom. It takes more than one electron at once (negative U), and there the charge +3 lies 0.09 eV higher, +2 lies 0.05 eV higher, +1 lies 0.34 eV higher and 0 lies 0.07 eV higher. (−1/−2) lies 0.24 eV above the valence-band top and 0.46 eV below the conduction-band bottom.", "Counting from the valence-band top, the study from r²SCAN+rVV10's energies, in HSE06's gap of 0.8 eV, has (+4/−2) at 0.28 eV. That puts (+4/−2) 0.57 eV below HSE06's conduction-band bottom.", "At a charge of −2, it has 3 Bi at 2.87 to 2.93 Å and 1 Te at 3.46 Å, where Te had 3 Bi at 3.06 Å, and lies 0.3 Å off the site. At a charge of −1, with one unpaired electron and 38% of the atoms' spin on one Ge and one Bi, it has 3 Bi at 2.89 to 2.93 Å, where Te had 3 Bi at 3.06 Å. At a charge of +4, it has 3 Te at 2.70 to 2.79 Å, where Te had 3 Bi at 3.06 Å (of which 3 Bi are now 3.39 to 5.47 Å away), and lies 2.1 Å off the site.", "At a charge of +2 it can rearrange, but the best such structure that was found misses being stable by 0.05 eV where it comes nearest: it has 3 Te at 2.75 to 3.04 Å, where Te had 3 Bi at 3.06 Å (of which 3 Bi are now 3.43 to 4.26 Å away), and lies 1.3 Å off the site.", "The defect's own relaxation in DD-RSH-CAM gained 0.01 eV at +4, 0.01 eV at +3, 0.01 eV at +2, 0.01 eV at +1, 0.01 eV at 0, 0.01 eV at −1 and 0.00 eV at −2. At a charge of −1 a carrier has a wide orbital, which in so small a cell gains up to 0.07 eV too much by exchange with itself, so it may be bound that much less.", "The following capture's numbers are only for information, and aren't settled, since one of its two states isn't counted as stable. At a charge of +4 the defect can capture an electron from the conduction-band bottom, which frees 0.42 eV. The atoms then move, by 4.3 amu^½ Å in mass-weighted distance, and give 0.12 eV to phonons, so the emission peaks at 0.30 eV. By the forces that set off that motion, the phonons' mean energy is 12 meV, and so the Huang–Rhys factor is 10. That makes the band 0.09 eV wide at half its height in the cold, and 0.19 eV at 300 K. The two states' parabolas cross 0.18 eV up, which is the classical barrier to capture without light. Any error in DD-RSH-CAM's gap passes into these energies. This capture is at the level (+4/+3), 0.28 eV above the valence-band top and 0.42 eV below the conduction-band bottom. That isn't among the levels above, since the state at a charge of +3 misses being stable by 0.09 eV where it comes nearest. In that state, with one unpaired electron and 46% of the atoms' spin on three Bi, one Ge and one Te, it has 3 Te at 2.75 to 2.77 Å, where Te had 3 Bi at 3.06 Å (of which 3 Bi are now 3.37 to 5.27 Å away), and lies 2.1 Å off the site.", "That near the valence-band top, and at so high a charge, (+4/−1) may not lie in the gap at all, given the error of the correction for the cell's size."]}, "run_times": ["HSE06 single point, with a search for lower states, in our DFT code, 2 runs (50 atoms): 139 to 195 s each on 8 vCPUs (AMD EPYC, Intel Xeon).", "HSE06 relaxation, with a search for lower states, in our DFT code (50 atoms): 16 s on one H200.", "HSE06 band edges of the host in our DFT code, 2 runs (5 atoms): 8 to 13 s each on 16 vCPUs (AMD EPYC, Intel Xeon).", "HSE06 relaxation of the host's own cell in our DFT code (5 atoms): 56 s on 8 vCPUs (Intel Xeon).", "HSE06 relaxation, with a search for lower states, in our DFT code, 7 runs (50 atoms): 267 to 2,256 s each on 8 vCPUs (AMD EPYC, Intel Xeon).", "DD-RSH-CAM single point, with a search for lower states, in our DFT code, 2 runs (50 atoms): 228 to 949 s each on 8 vCPUs (AMD EPYC, Intel Xeon).", "DD-RSH-CAM relaxation, with a search for lower states, in our DFT code, 8 runs (50 atoms): 136 to 2,057 s each on 8 vCPUs (AMD EPYC, Intel Xeon).", "DD-RSH-CAM band edges of the host in our DFT code (5 atoms): 8 s on 16 vCPUs (AMD EPYC).", "DD-RSH-CAM relaxation of the host's own cell in our DFT code (5 atoms): 15 s on 8 vCPUs (AMD EPYC).", "HSE06 single point of a reference in our DFT code, 2 runs (2 to 3 atoms): 16 to 22 s each on 8 vCPUs (AMD EPYC).", "r²SCAN+rVV10 single point, with a search for lower states, in our DFT code, 3 runs (50 atoms): 51 to 76 s each on 8 vCPUs (AMD EPYC, Intel Xeon).", "r²SCAN+rVV10 single point of a reference in our DFT code, 2 runs (2 to 3 atoms): 5 to 9 s each on 8 vCPUs (Intel Xeon)."]}